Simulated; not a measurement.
{"formula": "Ni3B", "space_group": "P2_1/m", "property": "Bader charges", "method": {"name": "r²SCAN, with Bader's analysis of the density", "program": "our DFT code", "known_error": "In our tests on over 100 crystals, our DFT code's and VASP's mean charges of an element differed by 0.01 e in the median, and by about 0.3 e at most, in perchlorates, where our DFT code's match a calculation with all the electrons."}, "notes": ["Sites are numbered by element in the order of the structure's list, and are given only where an element's atoms differ by 0.05 e or more.", "A Bader charge is not an oxidation state: in a salt it's usually smaller, and in an alloy it also counts how the atoms share the space.", "Our own script averages the atoms' charges, and gives any maximum of the density on a bond between two like atoms of a non-metal or metalloid to those atoms.", "Electrons between the atoms, as in an electride, count as an atom's unless the density has a maximum there."], "values": {"mean_charges_e": {"Ni": 0.04, "B": -0.11}, "charges_of_unlike_sites_e": {"Ni1": -0.05, "Ni2": 0.15, "Ni3": 0.01}, "mean_basin_volumes_Å3": {"Ni": 10.2, "B": 6.7}}, "structure": {"cell": {"a": 4.859, "b": 2.675, "c": 5.844, "beta": 101.23}, "sites": [["Ni", "2e", 0.0789, 0.25, 0.3372], ["Ni", "2e", 0.2591, 0.25, 0.9593], ["Ni", "2e", 0.5997, 0.25, 0.3611], ["B", "2e", 0.6815, 0.25, 0.7812]], "relaxed_in": "r²SCAN", "starting_structure": "a calculated one from the Alexandria database"}, "ground_state": {"method": "r²SCAN", "program": "our DFT code", "energy_above_hull_meV_per_atom": 87, "magnetic_order": "none"}, "notes_on_the_results": {"notes": ["The remaining notes are on the crystal's structure and ground state.", "The crystal lies 87 meV per atom above another structure of this formula, a measured one (COD 8102955) in space group Pnma."]}, "run_times": {"this_property": ["Our DFT code, r²SCAN single point with Bader charges (8 atoms, 1,200 k-points): 18 s on 16 vCPUs (AMD EPYC)."]}}